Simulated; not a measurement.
{"formula": "InAlP2", "space_group": "P-4m2", "property": "a dopant's or impurity's charge states, levels and formation energy", "of": {"defect": "Cd on In's site"}, "series": ["Guests on In's site in InAlP2 (P-4m2)", "Cd on In's site in different crystals"], "results": {"r²SCAN": {"method": {"name": "r²SCAN supercell at one k-point, searched from several starting structures in PBEsol, corrected for its size, and set against HSE06's band edges, with the energies of the states that are stable or nearly so from a larger supercell of 96 atoms", "program": "VASP 6.6.1 for the supercells and the alignment of the band edges, and our DFT code for the host's permittivities, gap in HSE06 and competing phases, with our own scripts for the search, the relaxations and the size correction", "known_error": "As it's run here, 23 levels of single acceptors were 0.20 eV from measured ones on average, or 48% of their mean depth, and mostly too deep. It gave no value for 1 more, which may be the harder ones. The tests of the method as it's run here weren't blind: the calculation, and our rules for which values count, were refined after results on those cases had been seen, though nothing was fitted to them. With earlier builds and no larger supercell, a blind test missed our pass mark on 15 acceptors, whose depths were 0.20 eV from measured ones on average (75% of the mean depth), and mostly too large. Formation energies were checked only for 8 interstitial 3d metals in Si, and were 0.43 eV (16%) from measured ones on average, and mostly too low.", "formation_energies": "They are VASP's, all lowered by 0.02 eV, which is our DFT code's difference from it on single points at a charge of −1, each with its own elements. That is because VASP's PAW files here are lighter."}, "values": {"host_band_gap_in_HSE06_eV": 2.27, "stable_charges": [0, -1], "transition_levels": [{"charges": "0/-1", "above_valence_band_eV": 0.14, "below_conduction_band_eV": 2.12, "kind": "probably a shallow acceptor"}], "formation_energy_with_fermi_level_at_valence_band_top_eV": {"0": 1.2, "-1": 1.34}, "formation_energy_with_fermi_level_in_mid_gap_eV": 0.21, "growth_for_these_energies": {"favours_the_defect": "most", "chemical_potentials_from_elements_at_0_K_eV": {"Cd": -0.07, "In": -0.49}, "in_equilibrium_with": ["the phases into which the crystal would decompose, in its place", "solid Cd₃P₂ from the Materials Project", "solid CdP₂ from the Materials Project", "solid InP from the Materials Project"]}, "unpaired_electrons": {"0": 1, "-1": 0}}, "bader_charges": {"method": "Bader's partition of r²SCAN's density in our DFT code, on VASP's structures and spins, in units of e. They are usually much smaller than formal charges.", "by_the_cell's_charge": {"0": {"guest": 0.61, "atom_that_it_replaces": 0.97, "nearest_neighbours": [{"element": "P", "count": 4, "mean_charge": -1.53, "in_the_perfect_crystal": -1.58}]}, "−1": {"guest": 0.61, "atom_that_it_replaces": 0.97, "nearest_neighbours": [{"element": "P", "count": 4, "mean_charge": -1.63, "in_the_perfect_crystal": -1.58}]}}}, "second_code": {"method": "Our DFT code repeated the stable states in r²SCAN as single points on VASP's structures and spins, with its own PAW files and its own energies of the elements. It then searched each for a lower electronic state, with the spin free and the atoms held. The structures, the band edges, any change in a larger supercell and any hydrogen-like estimate are taken from the first calculation, so those aren't checked.", "levels_above_valence_band": {"(0/−1)": {"VASP_eV": 0.14, "dft_eV": 0.13, "difference_as_percent_of_the_gap": -0.5}}, "formation_energy_from_the_elements_in_mid_gap": {"VASP_eV": 0.64, "dft_eV": 0.62, "difference_as_percent": -3.0}, "search_by_charge": {"0": "It found no state more than 0.05 eV lower.", "−1": "It found no state more than 0.05 eV lower."}}}, "HSE06": {"method": {"name": "HSE06 supercell at one k-point, with the atoms relaxed from where r²SCAN left them after a search in PBEsol, and corrected for its size, with r²SCAN's changes of energy in a larger supercell of 96 atoms", "program": "Our DFT code, after the semilocal runs in VASP 6.6.1, with our own scripts for the search, the relaxations and the size correction", "known_error": "As it's run here, 22 levels of single acceptors were 0.12 eV from measured ones on average, or 29% of their mean depth. It gave no value for 2 more, which may be the harder ones. The tests of the method as it's run here weren't blind: the calculation, and our rules for which values count, were refined after results on those cases had been seen, though nothing was fitted to them."}, "values": {"host_band_gap_eV": 2.27, "stable_charges": [0, -1], "transition_levels": [{"charges": "0/-1", "above_valence_band_eV": 0.28, "below_conduction_band_eV": 1.99, "doubt": "Its hole may be widely spread, which in so small a cell makes it too deep"}]}}, "DD-RSH-CAM": {"method": {"name": "DD-RSH-CAM supercell at one k-point, with the atoms relaxed from where r²SCAN left them after a search in PBEsol, and corrected for its size, with r²SCAN's changes of energy in a larger supercell of 96 atoms", "program": "Our DFT code, after the semilocal runs in VASP 6.6.1, with our own scripts for the search, the relaxations and the size correction", "known_error": "As it's run here, 20 levels of single acceptors were 0.53 eV from measured ones on average, or 122% of their mean depth, and mostly too deep. We count that as a miss. It gave no value for 4 more, which may be the harder ones. The tests of the method as it's run here weren't blind: the calculation, and our rules for which values count, were refined after results on those cases had been seen, though nothing was fitted to them."}, "values": {"stable_charges": null, "transition_levels": null}}}, "agreement": "The functionals r²SCAN and HSE06 agree that this defect can turn negative (an acceptor level), and that it is stable at a charge of 0 and −1. A level counts here however deep it is, and needn't dope the crystal. The defect has no settled list of charges in DD-RSH-CAM. The one level that can be compared is (0/−1): r²SCAN and HSE06 put it 6% and 12% of the way up their gaps, and differ by 6% of the gap. Levels that aren't settled in DD-RSH-CAM are left out of this comparison, and may differ more. These results aren't independent: the hybrids start from r²SCAN's structures and spins, or from each other's, and try no other charge, and r²SCAN takes HSE06's band edges.", "formation_energy_from_the_elements_in_mid_gap": {"about": "The guest comes from its element at 0 K, and any atom that it replaces returns to its own, so no compound limits their chemical potentials. The Fermi level is in the middle of HSE06's gap, and each method has its own lowest charge there. The elements have r²SCAN's structures and magnetic orders in each method, but for weak moments and moves worth under 0.05 eV, and any change that r²SCAN found in a larger supercell is added in each. Unless it's noted otherwise, the r²SCAN and rev-vdW-DF2 values are VASP's, shifted by our DFT code's difference from it on single points in r²SCAN. The HSE06 value comes from the same code and supercells as its levels, with no dispersion forces. The rev-vdW-DF2 value comes from single points in VASP on r²SCAN's structures and spins, at each charge within 0.5 eV of the lowest in r²SCAN. HSE06's and rev-vdW-DF2's formation energies haven't been checked against measurements.", "r²SCAN": {"program": "VASP, shifted towards our DFT code", "charge": -1, "energy_eV": 0.62}, "HSE06": {"program": "our DFT code", "charge": -1, "energy_eV": 0.59, "by_charge_with_fermi_level_at_valence_band_top_eV": {"0": 1.45, "−1": 1.72}}, "rev-vdW-DF2": {"program": "VASP, shifted towards our DFT code", "charge": -1, "energy_eV": 0.43}, "agreement": {"on_the_sign": "they agree", "spread_eV": 0.19, "spread_as_percent_of_the_mean_size": 35}}, "explaining_quantities": {"about": "These are for the first supercell, and the charges that came out stable, except those whose energy is only an estimate. Each functional relaxes from the last one's structure, and stops once it's predicted to gain under 8 meV more (16 in r²SCAN, after its first step), so distances may be a few hundredths of an Å off its own minimum, or still the last one's. One k-point can split bonds that should be equal, by as much as 6% for a soft centre in a narrow gap, and so a splitting of that size doesn't show a real distortion. A guest's move off its site may be false too. Orbitals are Kohn–Sham ones at the supercell's one k-point, which misses the band edges, and count from that functional's own valence-band top with no correction for the cell's charge, so they aren't transition levels. The nearest atoms needn't all be bonded.", "host_band_edges_on_r²SCAN's_structure_with_the_mean_potentials_aligned": {"r²SCAN": {"valence_band_top_eV": 0.0, "conduction_band_bottom_eV": 1.92}, "HSE06": {"valence_band_top_eV": -0.27, "conduction_band_bottom_eV": 2.0}}, "host_static_permittivity_in_r²SCAN_principal_values": [10.9, 10.9, 11.0], "r²SCAN": {"moments_and_shares": "within VASP's atomic spheres", "nearest_atoms_of_the_replaced_atom_Å": {"P": [2.54, 2.54, 2.54, 2.54]}, "by_charge": {"0": {"nearest_atoms_Å": {"P": [2.53, 2.54, 2.6, 2.61]}, "guest_off_its_site_Å": 0.05, "largest_move_of_a_host_atom_Å": 0.07, "the_cell's_moment_μB": 1, "moment_on_the_guest_μB": 0.03, "highest_filled_orbital": {"eV": -0.24, "percent_on_the_guest": 8}, "lowest_empty_orbital": {"eV": 0.01, "percent_on_the_guest": 9}}, "-1": {"nearest_atoms_Å": {"P": [2.55, 2.55, 2.55, 2.55]}, "guest_off_its_site_Å": 0.01, "largest_move_of_a_host_atom_Å": 0.04, "the_cell's_moment_μB": 0, "highest_filled_orbital": {"eV": -0.05, "percent_on_the_guest": 10}, "lowest_empty_orbital": {"eV": 2.23, "percent_on_the_guest": 2}}}}, "HSE06": {"moments_and_shares": "Hirshfeld's and Voronoi's, in our DFT code", "nearest_atoms_of_the_replaced_atom_Å": {"P": [2.54, 2.54, 2.54, 2.54]}, "by_charge": {"0": {"nearest_atoms_Å": {"P": [2.52, 2.52, 2.6, 2.61]}, "guest_off_its_site_Å": 0.06, "largest_move_of_a_host_atom_Å": 0.08, "the_cell's_moment_μB": 1, "moment_on_the_guest_μB": 0.07, "highest_filled_orbital": {"eV": -0.29, "percent_on_the_guest": 6}, "lowest_empty_orbital": {"eV": 0.33, "percent_on_the_guest": 7}}, "-1": {"nearest_atoms_Å": {"P": [2.54, 2.54, 2.54, 2.54]}, "guest_off_its_site_Å": 0.01, "largest_move_of_a_host_atom_Å": 0.05, "the_cell's_moment_μB": 0, "highest_filled_orbital": {"eV": -0.12, "percent_on_the_guest": 7}, "lowest_empty_orbital": {"eV": 2.62, "percent_on_the_guest": 1}}}}, "DD-RSH-CAM": {"moments_and_shares": "Hirshfeld's and Voronoi's, in our DFT code", "nearest_atoms_of_the_replaced_atom_Å": {"P": [2.54, 2.54, 2.54, 2.54]}, "by_charge": {"0": {"is_settled": false, "nearest_atoms_Å": {"P": [2.53, 2.53, 2.61, 2.62]}, "guest_off_its_site_Å": 0.06, "largest_move_of_a_host_atom_Å": 0.08, "the_cell's_moment_μB": 1, "moment_on_the_guest_μB": 0.07, "highest_filled_orbital": {"eV": -0.29, "percent_on_the_guest": 5}, "lowest_empty_orbital": {"eV": 0.53, "percent_on_the_guest": 7}}, "-1": {"is_settled": false, "nearest_atoms_Å": {"P": [2.55, 2.55, 2.55, 2.55]}, "guest_off_its_site_Å": 0.0, "largest_move_of_a_host_atom_Å": 0.05, "the_cell's_moment_μB": 0, "highest_filled_orbital": {"eV": -0.12, "percent_on_the_guest": 6}, "lowest_empty_orbital": {"eV": 2.73, "percent_on_the_guest": 1}}}}}, "structure": {"host": {"relaxed_in": "r²SCAN", "relaxed_by": "our DFT code", "cell": {"a": 4.016, "c": 5.694}, "sites": [["In", "1a", 0, 0, 0], ["Al", "1c", 0.5, 0.5, 0.5], ["P", "2g", 0, 0.5, 0.2724]], "starting_structure": "a calculated one, made by putting other elements into a structure from the Materials Project or the Crystallography Open Database and relaxing it with the learned potential PET-OMat"}, "defect_in_r²SCAN": {"supercell_vectors_Å": [[-4.016, -8.033, -5.694], [4.016, -8.033, 5.694], [-8.033, 4.016, 5.694]], "the_16_nearest_atoms_from_the_guest_by_charge_Å": {"0": [["P", 2.02, 0.0, -1.52], ["P", -2.02, -0.01, -1.53], ["P", 0.01, 2.0, 1.66], ["P", 0.0, -2.0, 1.67], ["In", 0.01, -3.97, 0.02], ["In", 0.01, 3.97, 0.02], ["Al", -2.0, 1.99, -2.81], ["Al", 2.03, 1.98, -2.81], ["Al", -2.01, -2.0, -2.81], ["Al", 2.03, -1.99, -2.81], ["In", -4.0, -0.01, 0.02], ["In", 4.0, 0.0, 0.03], ["Al", -2.02, 2.0, 2.91], ["Al", 2.03, -2.0, 2.91], ["Al", 2.03, 2.01, 2.91], ["Al", -2.03, -2.01, 2.92]], "-1": [["P", 2.0, 0.0, -1.58], ["P", 0.0, 2.01, 1.57], ["P", 0.0, -2.01, 1.58], ["P", -2.01, 0.0, -1.57], ["In", 0.0, -3.98, 0.02], ["In", 3.98, 0.0, -0.02], ["In", 0.0, 3.99, 0.02], ["In", -3.99, 0.0, -0.03], ["Al", 2.01, 1.99, -2.85], ["Al", 1.98, -2.02, 2.85], ["Al", -2.02, -1.99, -2.84], ["Al", -1.99, 2.02, 2.84], ["Al", -1.99, -2.02, 2.85], ["Al", -2.03, 1.99, -2.84], ["Al", 1.98, 2.02, 2.85], ["Al", 2.02, -1.99, -2.85]]}}}, "notes": {"on all the methods": ["Charges from +1 to −1 were calculated, in a supercell of 48 atoms whose images lie 10.6 Å apart. There, at one mean-value k-point, away from Γ, VASP relaxed 22 defect structures with PBEsol, and then, with r²SCAN, the best at each charge that the defect held. A relaxation stops, often at its first step in the second functional, once it is predicted to gain under 4 meV more in the first or 8 meV in the second (16 after its first step), and that gain is counted. One that runs out of steps may have up to 50 meV left. The size correction (after Kumagai and Oba) uses a static permittivity of 10.9 to 11.0 by axis. Of the structures in PBEsol, 12 began from random distortions, at charges of +1, 0 and −1. Where PBEsol left other forms near the best there, the lowest few were relaxed in r²SCAN too. That stage found no clearly lower state that is counted.", "Every value leaves out spin–orbit coupling, which in r²SCAN narrows the host's gap by 0.05 eV (3%).", "The host was relaxed with its symmetry kept. On a coarser k-mesh that both codes took, VASP's gap with the supercell's PAW files differs from our DFT code's in HSE06 by +0.003 eV (+0.1%), and in DD-RSH-CAM by +0.011 eV (+0.5%).", "DD-RSH-CAM's share of exact exchange comes from the electronic permittivity in r²SCAN, and wasn't made self-consistent. Fitted to the screening in the random-phase approximation on r²SCAN's bands, its inverse range is 1.22 Å⁻¹.", "The search can still miss a lower structure. In 91 settled defects of a random sample, twelve further random starting structures at each charge that they held lowered the least energy at some Fermi level by over 0.1 eV in 11, in r²SCAN's first supercell. The median of those falls was 0.4 eV (17% of the gap), and the largest 1.9 eV. Counting unstable charges too, 27 of 424 states fell by over 0.1 eV. This record's values include no such further random structures.", "To scale any error here, 0.1 eV is 4.4% of this crystal's gap in HSE06. The tests and other runs of ours that the methods' notes cite mostly used earlier builds of the programs."], "on r²SCAN": ["Aligned by the mean electrostatic potential, HSE06's valence-band top lies 0.27 eV below r²SCAN's, and its conduction-band bottom 0.08 eV above r²SCAN's, whose gap is 1.92 eV with the supercell's settings. Unless it is said below, a deep level stays put while those edges move, so its depth changes by that edge's shift.", "With r²SCAN, VASP also relaxed the states that are stable or nearly so in a larger supercell, of 96 atoms whose images lie 13.9 Å apart, and corrected them likewise. That changed their energies by −0.06 eV at 0 and 0.00 eV at −1. The results include those changes, while the structures are the first cell's. Any other charge takes the change of the nearest one that was repeated. Counting from the valence-band top, the first cell alone gave (0/−1) at 0.09 eV.", "At a charge of 0 the hole has a wide orbital made of the band's own states, so that hole's energy is counted from the valence-band top, and moves with it from r²SCAN to HSE06.", "At a charge of −1, it has 4 P at 2.55 Å, where In had 4 P at 2.54 Å. At a charge of 0, with one unpaired electron and 49% of the atoms' spin on two P, it has 4 P at 2.53 to 2.61 Å, where In had 4 P at 2.54 Å.", "These energies put the crystal 14 meV per atom above its competing phases of other formulas, which is within the functional's error, so it is taken as level with them, which narrows the chemical potentials' range or fixes them.", "With the Fermi level at the valence-band top, the formation energy is 1.53 eV at a charge of +1. By these runs that charge is never stable, and in a larger cell the defect may not keep it.", "With the Fermi level less than 0.92 eV below the conduction-band bottom its energy is below zero, so it would form until it had pushed the Fermi level back.", "The level (0/−1) is probably shallow, since nearly all of its depth is the correction for the cell's size.", "The chemical potentials rest on energies at 0 K in r²SCAN, by our DFT code, of the elements, the host and any competing phases, each relaxed within its symmetry and searched for lower magnetic states in small cells. Those phases were picked from lists of known and predicted crystals by earlier calculations and learned potentials' estimates, so one may have been missed. Unmeasured cells that seem to be only the host with a little of the guest weren't counted.", "Only the nearest neighbours are listed, so longer bonds may be left out."], "on HSE06": ["Our DFT code then relaxed the perfect cell and three of the defect's structures in HSE06, on the same lattice. The perfect cell's atoms hardly moved. The valence-band top and the gap of 2.27 eV are HSE06's by our DFT code for the crystal's own cell, whose atoms were relaxed likewise, but on a k-mesh and with its symmetry kept. That hardly changed the gap.", "A carrier is widely spread in the hybrid. In so small a cell such a hole's exchange with itself and the size correction tend to make its level too deep, and it may really be shallow.", "At each structure's end our DFT code searched for a lower electronic state, with the net spin free. The atoms were held in that search, so it can miss a state that is lower only once they have moved. For the states that count it found none more than 0.03 eV lower.", "With r²SCAN, VASP also relaxed the states that are stable or nearly so in a larger supercell, of 96 atoms whose images lie 13.9 Å apart, and corrected them likewise. That changed their energies by −0.06 eV at 0 and 0.00 eV at −1. HSE06 wasn't run in that cell, and its energies at those charges are given the same changes. Any other charge takes the change of the nearest one that was repeated.", "As the Fermi level rises through the gap, the defect's charge goes from 0 to −1. (0/−1) lies 0.28 eV above the valence-band top and 1.99 eV below the conduction-band bottom. No positive state was found to be stable in the gap (though the crossing (+1/0) lies only 0.22 eV inside the valence band).", "Counting from the valence-band top, the study from r²SCAN's energies, in the same gap, has (0/−1) at 0.14 eV.", "At a charge of −1, it has 4 P at 2.54 Å, where In had 4 P at 2.54 Å. At a charge of 0, with one unpaired electron and 49% of the atoms' spin on two P, it has 4 P at 2.52 to 2.61 Å, where In had 4 P at 2.54 Å.", "The defect's own relaxation in HSE06 gained 0.01 eV at +1, 0.01 eV at 0 and 0.00 eV at −1. At a charge of 0 a carrier has a wide orbital, which in so small a cell gains up to 0.12 eV too much by exchange with itself, so it may be bound that much less.", "The following capture's numbers are only for information, and aren't settled, since a carrier has a wide orbital, which so small a cell confines. At a charge of 0 the defect can capture an electron from the conduction-band bottom, which frees 1.99 eV. The atoms then move, by 1.5 amu^½ Å in mass-weighted distance, and give 0.17 eV to phonons, so the emission peaks at 1.81 eV. Of that relaxation, 0.05 eV is the correction for the cell's size, mostly for the ions' polarisation beyond it. The motion and its forces are only those within the cell. By the forces that set off that motion, the phonons' mean energy is 34 meV, and so the Huang–Rhys factor is 5.2. That makes the band 0.18 eV wide at half its height in the cold, and 0.24 eV at 300 K. The two states' parabolas cross 4.7 eV up, which is the classical barrier to capture without light. Any error in HSE06's gap passes into these energies.", "Only the nearest neighbours are listed, so longer bonds may be left out."], "on DD-RSH-CAM": ["Our DFT code then relaxed the perfect cell and three of the defect's structures in DD-RSH-CAM, on the same lattice. The perfect cell's atoms moved by up to 0.01 Å, which gained 0.00 eV, and the defect's structures were given the same moves beforehand. The valence-band top and the gap of 2.38 eV are DD-RSH-CAM's by our DFT code for the crystal's own cell, whose atoms were relaxed likewise, but on a k-mesh and with its symmetry kept. That hardly changed the gap. DD-RSH-CAM's share of exact exchange falls from 100% at short range to 12% at long range, which is the inverse of the crystal's electronic permittivity, and is half way between at 0.4 Å.", "At each structure's end our DFT code searched for a lower electronic state, with the net spin free. The atoms were held in that search, so it can miss a state that is lower only once they have moved. For the states that count it found none more than 0.03 eV lower.", "With r²SCAN, VASP also relaxed the states that are stable or nearly so in a larger supercell, of 96 atoms whose images lie 13.9 Å apart, and corrected them likewise. That changed their energies by −0.06 eV at 0 and 0.00 eV at −1. DD-RSH-CAM wasn't run in that cell, and its energies at those charges are given the same changes. Any other charge takes the change of the nearest one that was repeated.", "Its levels in DD-RSH-CAM aren't settled, since at a charge of 0 a carrier has a wide orbital, which in so small a cell gains up to 0.2 eV too much by exchange with itself.", "Counting from the valence-band top, the study from r²SCAN's energies, in HSE06's gap of 2.3 eV, has (0/−1) at 0.14 eV. That puts (0/−1) 2.12 eV below HSE06's conduction-band bottom.", "These further numbers aren't settled. By DD-RSH-CAM's own states, at +1, 0 and −1, (0/−1) lies 0.38 eV above the valence-band top. The energy of so spread a hole depends on the cell. At its one k-point, the perfect crystal's highest filled level lies 0.41 eV below the valence-band top, and the hole gains up to 0.21 eV by exchange with itself."]}, "run_times": ["HSE06 single point, with a search for lower states, in our DFT code, 2 runs (48 atoms): 40 to 66 s each on 8 vCPUs (AMD EPYC).", "HSE06 relaxation, with a search for lower states, in our DFT code, 4 runs (48 atoms): 31 to 204 s each on 8 vCPUs (AMD EPYC).", "HSE06 band edges of the host in our DFT code (4 atoms): 3 s on 16 vCPUs (AMD EPYC).", "HSE06 relaxation of the host's own cell in our DFT code (4 atoms): 10 s on 8 vCPUs (Intel Xeon).", "HSE06 band edges of the host in our DFT code (4 atoms): 5 s on 8 vCPUs (AMD EPYC).", "DD-RSH-CAM single point, with a search for lower states, in our DFT code (48 atoms): 85 s on 8 vCPUs (AMD EPYC).", "DD-RSH-CAM relaxation, with a search for lower states, in our DFT code, 4 runs (48 atoms): 56 to 589 s each on 8 vCPUs (AMD EPYC, Intel Xeon).", "DD-RSH-CAM band edges of the host in our DFT code (4 atoms): 5 s on 16 vCPUs (AMD EPYC).", "DD-RSH-CAM relaxation of the host's own cell in our DFT code (4 atoms): 28 s on 8 vCPUs (Intel Xeon).", "DD-RSH-CAM band edges of the host in our DFT code (4 atoms): 12 s on 8 vCPUs (Intel Xeon).", "HSE06 single point of a reference in our DFT code, 2 runs (1 to 2 atoms): 15 to 17 s each on 8 vCPUs (AMD EPYC).", "r²SCAN single point, with a search for lower states, in our DFT code, 3 runs (48 atoms): 24 to 123 s each on 8 vCPUs (AMD EPYC, Intel Xeon).", "r²SCAN single point of a reference in our DFT code, 2 runs (1 to 2 atoms): 3 to 5 s each on 8 vCPUs (AMD EPYC)."]}